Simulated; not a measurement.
{"formula": "Sr2Ca2CoFe3O12", "space_group": "Pm", "property": "band gap", "method": {"name": "HSE06, without phonons or spin–orbit coupling", "program": "dft", "known_error": "In our tests HSE06 and r²SCAN disagreed on which magnets are half-metals, as on Co₂MnSi and Co₂FeSi, and we have no test of one spin's gap against measurement."}, "notes": ["HSE06 exaggerates a metal's splitting of the spins, and can make a half-metal of one that really has no such gap, or no moments.", "The calculation keeps the crystal's symmetry, so it could miss a gap that needs orbitals or charges to order, or atoms to pair.", "The remaining notes are on the crystal's structure and ground state.", "r²SCAN+U can choose the wrong magnetic order, or give one to a crystal that really has none."], "caution": "Some of these results are doubtful; see the notes after them.", "structure": {"cell": {"a": 7.577, "b": 7.63, "c": 7.663, "beta": 89.71}, "sites": [["Sr", "1a", 0.0074, 0, 0.0021], ["Sr", "1a", 0.5032, 0, 0.0048], ["Sr", "1b", 0, 0.5, 0], ["Sr", "1b", 0.4807, 0.5, 0.5032], ["Ca", "1a", -0.0067, 0, 0.503], ["Ca", "1a", 0.4831, 0, 0.5044], ["Ca", "1b", -0.0207, 0.5, 0.4961], ["Ca", "1b", 0.4928, 0.5, 0.0012], ["Co", "2c", 0.2438, 0.2505, 0.7489], ["Fe", "2c", 0.2435, 0.2508, 0.2547], ["Fe", "2c", 0.7435, 0.2494, 0.2543], ["Fe", "2c", 0.7439, 0.2496, 0.7507], ["O", "1a", 0.2257, 0, 0.707], ["O", "1a", 0.2224, 0, 0.2892], ["O", "1a", 0.7648, 0, 0.2329], ["O", "1a", 0.7599, 0, 0.7723], ["O", "1b", 0.2726, 0.5, 0.2204], ["O", "1b", 0.2712, 0.5, 0.7889], ["O", "1b", 0.7276, 0.5, 0.2756], ["O", "1b", 0.7357, 0.5, 0.7274], ["O", "2c", 0.0058, 0.264, 0.7663], ["O", "2c", 0.2166, 0.2874, 0.4934], ["O", "2c", 0.2618, 0.224, 1.0122], ["O", "2c", 0.4834, 0.2302, 0.7283], ["O", "2c", 0.4942, 0.2254, 0.2801], ["O", "2c", 0.7204, 0.2743, -0.0004], ["O", "2c", 0.7672, 0.227, 0.5051], ["O", "2c", 0.9928, 0.2698, 0.2372]], "relaxed_in": "r²SCAN+U (U = 2.3 eV on Co and 2.5 eV on Fe)", "starting_structure": "a calculated one from the Materials Project"}, "values": {"band_gap_eV": 0.0, "gap_of_one_spin_eV": 1.65, "sizes_of_the_largest_moments_within_atomic_spheres_μB": {"Fe": 3.57, "Co": 2.61, "O": 0.16}}, "ground_state": {"method": "r²SCAN+U", "program": "dft", "energy_above_hull_meV_per_atom": 45, "band_gap_eV": 0.0, "magnetic_order": "ferromagnetic"}, "notes_on_the_results": {"notes": ["Those differ slightly, which adds to the error of any difference between the runs, and can by itself fail a check.", "It is a half-metal in HSE06: the minority spin has a gap of 1.65 eV, with the Fermi level about 0.8 eV above the gap's lower edge.", "In r²SCAN+U it is a half-metal too.", "The remaining notes are on the crystal's structure and ground state.", "The crystal comes out as a metal with its U, which suits insulators: a U favours moments, and an order of charges or orbitals that would open a gap can be missed."]}, "run_times": {"this_property": ["HSE06 single point with band energies (40 atoms, 36 k-points, bands at 12 k-points, spin-polarised): 4.4 min on 32 vCPUs (AMD EPYC).", "PBEsol+U single point, 6 runs (40 atoms, 8 k-points, spin-polarised): 33 to 59 s each on 4 vCPUs (AMD EPYC), summing to 3.9 min.", "PBEsol+U search for the lowest filling of the orbitals (40 atoms, 8 k-points, spin-polarised, light settings): 13 min on 16 vCPUs (AMD EPYC).", "HSE06 single point with band energies (40 atoms, 36 k-points, bands at 12 k-points, spin-polarised): 36 min on 32 vCPUs (AMD EPYC).", "Together these used 25 vCPU-hours."]}}